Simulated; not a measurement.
{"formula": "LaScZn4", "space_group": "P6/mmm", "property": "orbital make-up of the electronic states", "method": {"name": "r²SCAN, with Löwdin's projections of the states", "program": "our DFT code", "known_error": "In our tests on 61 crystals, our DFT code and VASP agreed within 0.05 eV on a centre and 1 point on a share nine times in ten, but another choice of orbitals often changes a share by 10 to 60% of itself, and typically moves a centre by 0.1 eV, or by 0.3 for an early metal's d and 0.7 for a metal's p."}, "notes": ["Our DFT code projects the states on free atoms' orbitals, made orthogonal by Löwdin's method, and our own script averages over energy, so counts and shares are approximate.", "A shell's centre is the mean energy of the middle 80% of its filled states, over all its element's atoms, and its marks are the means around their 10% and 90% points. Its count includes its share of the bonds, so a formally empty shell has one too.", "In our tests against measurement (in arXiv:1505.05245 and arXiv:2007.11150), r²SCAN put the d states of Zn and Cd 1.6 to 3.2 eV too high.", "Energies are from the Fermi level, and states are counted down to −12 eV, or −17 for La 5d, Sc 3d and Zn 3d. A shell may have gaps between its marks, so its centre is a mean and needn't be a level. Weight in a distant band can pull a mark far out, and the centre too.", "Densities of states are of both spins, and are converged to about 5%, except beside narrow peaks and in dips. Those at the Fermi level are averaged over about 0.1 eV, so beside a steep edge they take in its tail.", "The rest of the states lies in shells that aren't named, such as most elements' outer s, or in no orbital, as between the atoms. Most metals' empty p shells aren't projected on, so their neighbours' counts and shares take in part of that weight.", "The d shells of La and Sc are wide enough to take in part of the neighbours' states, so their weight in the filled states and at the Fermi level can be too high.", "The f shell of La is empty in the free atom, so its count is mixed in from other states, and its weight in the filled states and at the Fermi level depends much on the projection."], "values": {"filled_shells": {"La 5d": {"electrons_per_atom": 2.6, "centre_eV": -1.58, "lower_mark_eV": -5.2, "upper_mark_eV": -0.2}, "La 4f": {"electrons_per_atom": 0.1, "centre_eV": -1.12, "lower_mark_eV": -4.4, "upper_mark_eV": -0.2}, "Sc 3d": {"electrons_per_atom": 2.2, "centre_eV": -1.64, "lower_mark_eV": -5.4, "upper_mark_eV": -0.2}, "Zn 3d": {"electrons_per_atom": 9.9, "centre_eV": -7.19, "lower_mark_eV": -7.6, "upper_mark_eV": -6.7}}, "states_at_the_fermi_level_per_eV_per_atom": 0.61, "mean_states_per_eV_per_atom_in_ranges_from_the_fermi_level": {"−1.5 to 0 eV": 0.63, "−0.3 to 0 eV": 0.76, "0 to 0.3 eV": 0.73, "0 to 1.5 eV": 0.57}, "shares_at_the_fermi_level_percent": {"La 5d": 45, "Sc 3d": 22, "La 4f": 2, "Zn 3d": 1, "the rest": 28}, "states_at_the_fermi_level_per_eV_per_atom_of_its_element": {"La 5d": 1.67, "La 4f": 0.087, "Sc 3d": 0.83, "Zn 3d": 0.012}}, "structure": {"cell": {"a": 4.382, "c": 7.272}, "sites": [["La", "1a", 0, 0, 0], ["Sc", "1b", 0, 0, 0.5], ["Zn", "4h", "1/3", "2/3", 0.3035]], "relaxed_in": "r²SCAN", "starting_structure": "a calculated one from the Alexandria database"}, "ground_state": {"method": "r²SCAN", "program": "our DFT code", "energy_above_hull_meV_per_atom": 0, "magnetic_order": "none"}, "notes_on_the_results": {"notes": ["Within 1.5 eV of the Fermi level the density of states, per eV and atom and averaged over about 0.1 eV, is highest (1.04) at −0.30 eV. It stays above half of that from −1.13 to +0.47 eV. Within 1.5 eV of the Fermi level it is lowest (0.29) at the lower end of that range."]}, "run_times": {"this_property": ["Our DFT code, r²SCAN single point with density of states (6 atoms, 405 k-points, 2,601-point k-mesh for the density of states): 23 s on 4 vCPUs (AMD EPYC)."]}}